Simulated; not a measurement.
{"formula": "Ba3Mg2In9", "space_group": "Immm", "property": "Bader charges", "method": {"name": "r²SCAN, with Bader's analysis of the density", "program": "our DFT code", "known_error": "In our tests on over 100 crystals, our DFT code's and VASP's mean charges of an element differed by 0.01 e in the median, and by about 0.3 e at most, in perchlorates, where our DFT code's match a calculation with all the electrons."}, "notes": ["Sites are numbered by element in the order of the structure's list, and are given only where an element's atoms differ by 0.05 e or more.", "A Bader charge is not an oxidation state: in a salt it's usually smaller, and in an alloy it also counts how the atoms share the space.", "Our own script averages the atoms' charges, and gives any maximum of the density on a bond between two like atoms of a non-metal or metalloid to those atoms.", "Electrons between the atoms, as in an electride, count as an atom's unless the density has a maximum there."], "values": {"mean_charges_e": {"Ba": 1.16, "Mg": 1.3, "In": -0.68}, "charges_of_unlike_sites_e": {"Ba1": 1.2, "Ba2": 1.14, "In1": -1.05, "In2": -0.56, "In3": -0.7}, "mean_basin_volumes_Å3": {"Ba": 28.8, "Mg": 10.6, "In": 33.5}}, "structure": {"cell": {"a": 5.041, "b": 10.885, "c": 14.916}, "sites": [["Ba", "2a", 0, 0, 0], ["Ba", "4i", 0, 0, 0.3006], ["Mg", "4h", 0, 0.1895, 0.5], ["In", "2d", 0.5, 0, 0.5], ["In", "8l", 0, 0.2819, 0.144], ["In", "8l", 0, 0.3633, 0.3416]], "relaxed_in": "r²SCAN", "starting_structure": "a calculated one from the Alexandria database"}, "ground_state": {"method": "r²SCAN", "program": "our DFT code", "energy_above_hull_meV_per_atom": 33, "magnetic_order": "none"}, "run_times": {"this_property": ["Our DFT code, r²SCAN single point with Bader charges (14 atoms, 288 k-points): 19 s on 16 vCPUs (AMD EPYC)."]}}